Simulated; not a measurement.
{"formula": "YZrAg6", "space_group": "Pmm2", "property": "optical response and colour of a metal", "method": {"name": "r²SCAN", "program": "dft", "known_error": "In our tests on 21 metals, its reflectance near 633 nm missed the measured one by 4 percentage points in the median, but by 19 to 28 in copper, TiN and AuAl₂, and in an earlier test by 38 in VN."}, "notes": ["The spectrum is that of independent particles, without local fields or spin–orbit coupling. The free electrons' damping isn't calculated, but taken as 0.1 eV. The transitions between bands are smeared by 0.1 eV, and their lifetimes, which would smooth peaks and dips, are left out.", "A reflectance is a flat surface's at normal incidence, and the colour is that of its mirror reflection in daylight. They and ε are means over polarisations. The film is free-standing and has that mean ε, and the sunlight is AM1.5G. The sphere is far smaller than the wavelength, and a value for a range is a mean over photon energy.", "r²SCAN puts the filled d bands of Ag too high, so any transitions from them begin too low, in a true metal by some tenths of an eV.", "The lowest plasmon is taken as the first energy at which ε₁ rises through zero with an ε₂ under 2, or under 5 if that zero is sharp. The strongest peak of energy loss can lie far higher. Over 8 eV ε₁ often grazes zero, so the plasmon can be many eV wide, and another zero could have counted. Its energy hasn't been tested against measurement."], "values": {"unscreened_plasma_energy_of_free_electrons_eV": 3.72, "least_unscreened_plasma_energy_over_polarisations_eV": 3.11, "polarisation_of_plasmon_and_onset": "along b", "lowest_plasmon_eV": 10.27, "interband_onset_eV": null, "reflectance_percent": {"450 nm": 46, "550 nm": 51, "633 nm": 56, "650 nm": 56}, "permittivity_at_633_nm": {"ε1": -1.4, "ε2": 16}, "interband_ε2": {"0.5 eV": 81, "0.75 eV": 48, "1 eV": 30, "1.25 eV": 19, "1.5 eV": 17, "2 eV": 16, "3 eV": 9.1, "5 eV": 8.2}, "plasmonic_quality_−ε1/ε2_at_633_nm": 0.09, "colour_CIELAB": {"L*": 77, "a*": 3, "b*": 6, "C*": 7}, "sunlight_absorbed_by_an_opaque_piece_percent": 42, "daylight_through_a_10_nm_film_percent": 33, "width_of_hyperbolic_range_eV": 0.0, "absorption_of_a_small_sphere_in_water_um2_per_um3": {"400 to 700 nm": 23, "700 to 1350 nm": 6.0}, "mean_interband_ε2_from_800_to_2500_nm": 35}, "structure": {"cell": {"a": 4.912, "b": 6.16, "c": 5.065}, "sites": [["Y", "1a", 0, 0, 0], ["Zr", "1d", 0.5, 0.5, 0.3131], ["Ag", "1b", 0, 0.5, 0.9887], ["Ag", "1c", 0.5, 0, 0.3483], ["Ag", "2g", 0, 0.2664, 0.4939], ["Ag", "2h", 0.5, 0.258, 0.8188]], "relaxed_in": "r²SCAN", "starting_structure": "a calculated one from the Open Quantum Materials Database"}, "ground_state": {"method": "r²SCAN", "program": "dft", "energy_above_hull_meV_per_atom": 29, "magnetic_order": "none"}, "notes_on_the_results": {"notes": ["The free electrons' plasma energy is 3.72 eV (3.1 along a, 4.5 along b and 3.3 along c). The plasmon is given for light polarised along b, where the crystal conducts best. That polarisation's ε₁ first rises through zero at 3.72 eV, but with an ε₂ of 5.4 that is too damped to count as a plasmon. The lowest zero that is sharp, or has little loss, is the plasmon at 10.27 eV.", "Up to 8 eV, the mean ε₂ of the transitions between bands has a local peak of 11 at 4.6 eV. For light polarised along b, the ε₂ of the transitions between bands is already over 1 at 0.3 eV, the lowest energy that is looked at, so no onset is given. A clear window, in which it stays under 1 just above the plasmon, is looked for only where the plasmon lies under 5 eV.", "At 633 nm, by axis, ε is 0.40 + 17i along a, −8.1 + 8.7i along b and 3.5 + 21i along c. Depending on the polarisation, it reflects 51% along a, 65% along b and 52% along c, a contrast of 14 points.", "Between 0.5 and 5 eV, a small sphere of it in water absorbs with its most prominent peak at 3.61 eV, where its cross-section for each volume is 44 μm² per μm³ and ε is −0.75 + 5.9i for the polarisation that absorbs most. By 5 eV that cross-section has risen further, to 64. The sphere's plasmon needs ε₁ near −3.5 and a small ε₂.", "From 2.76 eV to 3.72 eV, ε₁ is negative for one polarisation and positive for another, and that is the widest of several such stretches. But to count as hyperbolic it has to be larger in size than ε₂ in both, and no such range is 0.05 eV wide. Within that stretch it comes nearest at 3.56 eV, where ε is 1.1 + 7.1i along a, −1.0 + 6.2i along b and −0.44 + 8.1i along c."]}, "run_times": {"this_property": ["r²SCAN single point with independent-particle optics (8 atoms, 360 k-points, 180-point k-mesh for the optics, 125 bands, k·p interpolation between the k-points): 94 s on 4 vCPUs (AMD EPYC)."]}}